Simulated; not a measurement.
{"formula": "Ga2GeTe", "space_group": "I-42d", "property": "point defect", "of": {"defect": "B on Ge's site"}, "method": {"name": "HSE06 supercell at one k-point, with the atoms held where r²SCAN+rVV10 left them after a search in PBEsol, and corrected for its size", "program": "VASP 6.6.1, with our DFT code for the band gap and the permittivities, and pydefect 0.10.1 for the correction", "known_error": "Only two deep acceptors' levels were checked, which were 0.06 and 0.13 eV deeper than measured."}, "notes": ["Charges from +1 to −1 were calculated, in a supercell of 48 atoms whose images lie 11.1 Å apart. There, at one mean-value k-point, away from Γ, VASP relaxed six defect structures with PBEsol, and then, with r²SCAN+rVV10, the best at each charge that the defect held. A relaxation stops, often at its first step in the second functional, once it is predicted to gain under 4 meV more in the first or 8 meV in the second, and that gain is counted. One that runs out of steps may have up to 50 meV left. The size correction (after Kumagai and Oba) uses a static permittivity of 15.7 to 16.3 by axis.", "Only the nearest neighbours are listed, so longer bonds may be left out.", "A shallow level's depth isn't the hybrid's own, since the model takes its mass and permittivity from the study in r²SCAN.", "The remaining notes are on the crystal's structure and ground state.", "Without spin–orbit coupling, a narrow gap in r²SCAN+rVV10 of a compound of Sb, Te, Hg or Tl can be too wide as well as too narrow.", "With spin–orbit coupling a gap in r²SCAN+rVV10 is usually too narrow, so it needn't be nearer the real one than the gap without."], "caution": "Some of these results are doubtful; see the notes after them.", "values": {"host_band_gap_eV": 1.13, "stable_charges": [0, -1], "transition_levels": [{"charges": "0/-1", "above_valence_band_eV": 0.01, "below_conduction_band_eV": 1.12, "kind": "shallow acceptor"}]}, "structure": {"cell": {"a": 5.934, "c": 11.879}, "sites": [["Ga", "8d", 0.2056, 0.25, 0.125], ["Ge", "4a", 0, 0, 0], ["Te", "4b", 0, 0, 0.5]], "relaxed_in": "r²SCAN+rVV10", "starting_structure": "a calculated one from the Alexandria database"}, "ground_state": {"method": "r²SCAN+rVV10", "program": "our DFT code", "energy_above_hull_meV_per_atom": 0, "magnetic_order": "none"}, "notes_on_the_results": {"notes": ["VASP then ran HSE06 on two of the defect's structures and on the perfect cell, with the atoms held. Those are the states that were stable in r²SCAN or might become so, and the hybrid hasn't tested any other charge. The valence-band top is the perfect cell's highest level, moved by r²SCAN's step from its k-point to the true top, and the gap of 1.1 eV is HSE06's by our DFT code. These values leave out spin–orbit coupling, which narrows the ground state's gap by 0.17 eV.", "As the Fermi level rises through the gap, the defect's charge goes from 0 to −1. (0/−1) is shallow: no deeper state of its hole was found, and a hydrogen-like model with a calculated band mass of 0.28 free-electron masses binds it by roughly 0.015 eV. No positive state was found to be stable in the gap.", "Counting from the valence-band top, the study from r²SCAN+rVV10's energies, in the same gap, has (0/−1) shallow, about 0.015 eV from the valence-band top by a hydrogen-like model.", "At a charge of −1, it has 4 Ga at 2.09 Å, where Ge had 4 Ga at 2.43 Å.", "In HSE06 some of the charge is in a band at a charge of 0, so that state is left out.", "These further numbers aren't settled. A state at a charge of 0 isn't counted, since some of the charge is in a band. If it is counted, then by HSE06's own states, at 0 and −1, (0/−1) lies 0.11 eV inside the valence band. The energy of so spread a hole depends on the cell. At its one k-point, the perfect crystal's highest filled level lies 0.38 eV below the valence-band top, and the hole gains up to 0.10 eV by exchange with itself."]}, "run_times": {"this_property": ["Our DFT code, r²SCAN single point, 2 runs (8 atoms): 12 s (75 k-points) and 16 s (200 k-points) on 4 vCPUs (Intel Xeon).", "Our DFT code, r²SCAN single point with band energies, 3 runs (8 atoms): from 6 s (5×5×5 k-mesh, bands at 4 k-points) to 23 s (147 k-points, bands at 3 k-points) on 4 vCPUs, summing to 51 s.", "Our DFT code, HSE06 single point with band energies (8 atoms, 75 k-points, bands at 3 k-points): 58 s on 16 vCPUs (AMD EPYC).", "Our DFT code, r²SCAN DFPT Γ-point phonons, permittivity and Born charges with their ground state (8 atoms, 200 k-points, further k-points of its own for the field's response): 3.3 min on 4 vCPUs (AMD EPYC 9R45).", "pydefect, finite-size charge corrections, 6 runs: 2 to 3 s each on 4 vCPUs, summing to 13 s.", "Its runs, timed or not, include those on the perfect crystal, and the semilocal search for the defect's structures."]}}